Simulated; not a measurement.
{"formula": "Cs4PtAs2", "space_group": "R-3m", "property": "effective masses", "method": {"name": "r²SCAN+rVV10 without spin–orbit coupling or phonons, as the bare bands' conductivity masses, averaged over each edge's carriers at 300 K", "program": "The DFT code and BoltzTraP2 26.3.1", "known_error": "We have no test on magnets or on bands as narrow as its holes', whose masses depend strongly on the functional, and whose real carriers often hop as small polarons."}, "notes": ["A carrier's mass is the harmonic mean over directions.", "The distance to the next band is the least at one k-point, among the states within 0.1 eV of the edge.", "The masses are averaged over magnetic domains.", "Spin–orbit coupling on its heavy atoms can change the masses markedly.", "The moments are held in their order, which a real crystal may have lost at 300 K. Another order, even of nearly the same energy, can halve or double a heavy mass.", "The remaining notes are on the crystal's structure and ground state.", "Without a U, the gap in r²SCAN+rVV10 of a compound with moments on an open d shell can be several times too narrow.", "With spin–orbit coupling a gap in r²SCAN+rVV10 is usually too narrow, so it needn't be nearer the real one than the gap without.", "The magnetic orders were compared without spin–orbit coupling, which is strong on Pt, and can change which is lowest.", "r²SCAN+rVV10 can choose the wrong magnetic order, or give one to a crystal that really has none."], "caution": "Some of these results are doubtful; see the notes after them.", "structure": {"cell": {"a": 6.095, "c": 28.328}, "sites": [["Cs", "6c", 0, 0, 0.2112], ["Cs", "6c", 0, 0, 0.368], ["Pt", "3a", 0, 0, 0], ["As", "6c", 0, 0, 0.0828]], "relaxed_in": "r²SCAN+rVV10", "starting_structure": "a calculated one from the Open Quantum Materials Database"}, "values": {"electron_mass_mₑ": 1.8, "electron_masses_by_direction_mₑ": {"in the ab plane": 2.7, "along c": 1.1}, "electron_density_of_states_mass_mₑ": 1.9, "effective_density_of_conduction_states_at_300_K_per_cm3": 6.5e+19, "distance_to_the_next_conduction_band_of_its_spin_eV": 0.13, "hole_mass_mₑ": 4.4, "hole_masses_by_direction_mₑ": {"in the ab plane": 5.4, "along c": 3.2}, "hole_density_of_states_mass_mₑ": 5.0, "effective_density_of_valence_states_at_300_K_per_cm3": 2.8e+20, "distance_to_the_next_valence_band_of_its_spin_eV": 0.02}, "ground_state": {"method": "r²SCAN+rVV10", "program": "dft", "energy_above_hull_meV_per_atom": 4, "magnetic_order": "antiferromagnetic"}, "notes_on_the_results": {"notes": ["The gap of these bands, 0.47 eV, is well under HSE06's, 0.94, but HSE06 can overstate the gaps of such compounds, so either may be the nearer.", "The real crystal may be a metal, without these band edges.", "The magnetic cell is twice as large as the crystal's primitive cell. That folds the bands, so the next band can be the same one, brought from another wavevector.", "The remaining notes are on the crystal's structure and ground state.", "A non-collinear magnetic order, of which none was calculated, is likely to be lower."]}, "run_times": {"this_property": ["r²SCAN+rVV10 single point with band energies, 6 runs (14 atoms, 100 k-points, spin-polarised): from 32 s (bands at 1 k-point) to 3.0 min (bands at 320 k-points) on 16 vCPUs, summing to 9.7 min.", "BoltzTraP2, band interpolation and Boltzmann transport (14 atoms, 10 bands, 463 irreducible k-points): 4 s on 4 vCPUs (Intel Xeon).", "Together these used 2.6 vCPU-hours."]}}